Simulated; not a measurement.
{"property": "hyperfine couplings of a paramagnetic defect, as ESR and ENDOR would see them", "host": "hafnon, HfSiO₄", "formula": "HfSiO4", "defect": "Si on a site of Hf next to an interstitial H", "symbol": "Si_Hf–H_i", "charge": 2, "spin_S": "1/2", "method": "Every coupling is calculated by DFT, and not measured, in the plane-wave PAW program VASP 6.6.1 (a patched build), with the tensors as in Szász, Hornos, Marsman and Gali (Phys. Rev. B 88, 075202). Each is under its method's name: the screened hybrid HSE06; DD-PBE0, an unscreened hybrid with a share of 1/ε∞ = 0.269 of exact exchange (with ε∞ from r²SCAN in our DFT code); the meta-GGA r²SCAN; or the GGA PBEsol. With less exact exchange a trapped carrier tends to spread further. The cell has 180 sites, on r²SCAN's lattice from our DFT code, with the Γ point alone, a cutoff of 400 eV and the PAW files H, Hf_sv, O and Si_GW. The starting structure and the spin came from an earlier search over sites, shapes and spins, in r²SCAN and HSE06 in our DFT code. HSE06 relaxed it at that spin, aiming at forces under 0.05 eV/Å. Each method was then made self-consistent at that one structure and spin, from HSE06's orbitals. The contact term includes VASP's perturbative term for the core's polarisation at O, which VASP finds with a GGA's potential in every method. It leaves out the frozen core's polarisation at Hf and Si. No quadrupole coupling is given for Hf, as the field gradient there depends too much on the PAW file or on spin–orbit coupling. The calculation is scalar-relativistic, with no spin–orbit coupling, and so has no g shift and no orbital term. It has no vibrations either. Nuclear spins, moments and abundances are from EasySpin's table, after Stone (IAEA INDC(NDS)-0658 and 0650).", "lab_check": "For nuclei other than transition-metal guests' own, the method passed its check against 73 measured couplings of 45 centres: HSE06's median error in a coupling's size was 7%, with 65 within 30%. DD-PBE0's was 7%, r²SCAN's 10% and PBEsol's 19%. HSE06's median error in 16 measured quadrupole couplings' sizes was 8%, and 58 of 71 centres had the point group of their source's model. Signs weren't checked, and many of the measured values were read from abstracts or from others' tables. Another 8 measured centres have no finished calculation.", "known_error": "In tests in HSE06 on a few centres, the largest coupling of the atom with the most spin changed by up to 7% in a cell twice as large (5 centres, in SiC, AlN, Si₃N₄ and HfO₂), by up to 3% with a higher cutoff and finer grids (9 centres), and by under 1% when relaxed further (10). In the first two of those tests, weaker couplings changed by up to 11% and 6%. All of those were at the Γ point. For five more centres in smaller cells of InGaZnO₄, In₂O₃ and ZnO, three of them at a mean-value point, the higher cutoff and finer grids changed none by over 4%. In narrower gaps the spin reaches further, and the errors are larger: for Se⁺ in Si, in PBEsol, 512 sites on a mesh changed the nearest Si's coupling by about 20%, and a weaker one by over a factor of two. Each PAW file was tested on a few small radicals or free ions, against all-electron X2C in PySCF in the same functional, with the coupling's operator by our own code. Each isotope below has VASP's error in a for the worst test with s-like spin, and for the worst with pure p or d spin, whose a comes from polarisation alone, where there was such a test. Those errors are percentages of the all-electron HSE06 value, and a positive one lies on the side away from zero. With p or d spin, much of r²SCAN's and PBEsol's difference from HSE06 in a is this error in the core's treatment, so b and the atoms' spins compare the functionals more fairly. The field gradients weren't tested in that way. Quadrupole couplings of B, Zn, Ga, Ge and In may be somewhat off. Searching 61 defects again, with three times the random moves, found a lower state at 7 of their 183 stable charges (4%).", "definitions": "Couplings are for H = S·A·I, with the state's whole spin S, and include the sign of the isotope's magnetic moment. The isotropic part a is the contact term. The axial part b is half of the dipolar principal value of largest size, so an axial tensor has a + 2b along its axis and a − b across it. At g = 2, 28.0 MHz splits a line by 1 mT. Vzz is the electric field gradient's principal value of largest size, and η is |Vxx − Vyy|/|Vzz|. In the methods other than HSE06, b and Vzz are from the principal values whose axes lie nearest to HSE06's. An atom's spin is the net spin, in electrons, of all the space that is nearer to it than to any other atom, so a vacancy's is shared among its neighbours. The parts by angular momentum are those within its PAW sphere, which misses much of a diffuse orbital and can take in some of a neighbour's. Places are in Å from the defect's middle. They and the axes are in the Cartesian frame of the primitive cell below. A small v is a vacancy.", "structure_in_HSE06": {"in_words": "One H lies between the sites, with 1 O at 0.98 Å. One Si lies 0.79 Å from an 8-fold site of Hf, with 5 O at 1.68 to 1.92 Å and 1 Si at 2.51 Å. Those two atoms are 2.55 Å apart.", "atoms_as_element_x_y_z_spin": ["H -0.95 0.39 0.75 0.00", "Si 0.95 -0.39 -0.75 0.00", "O -1.60 -0.27 0.42 0.00", "O 1.81 -0.40 -2.20 0.00", "O 2.38 -0.40 0.22 0.00", "O 0.62 1.33 -0.61 0.00", "O 0.63 -2.11 -0.54 0.02", "O 0.39 0.84 1.89 0.07", "O -0.54 -0.40 -1.95 0.00", "Si -2.89 -0.38 1.46 0.00", "O -1.55 2.81 0.98 0.00", "Si 0.49 -0.39 -3.22 0.00", "O -2.85 0.83 2.52 0.00", "Si 0.45 -0.30 2.98 -0.01", "O 0.34 -1.70 2.08 0.75", "O -2.78 1.67 -1.18 0.00"]}, "spin_on_all_atoms_by_element": {"HSE06": {"H": 0.0, "Hf": -0.01, "O": 1.03, "Si": -0.01}, "DD-PBE0": {"H": 0.0, "Hf": -0.01, "O": 1.03, "Si": -0.01}, "r²SCAN": {"H": 0.0, "Hf": -0.02, "O": 1.03, "Si": -0.02}, "PBEsol": {"H": 0.0, "Hf": -0.01, "O": 1.03, "Si": -0.01}}, "isotopes": {"¹H": {"I": "1/2", "γ/2π_MHz/T": 42.577, "natural_abundance_percent": 99.9885, "tests_on_radicals": {"with s-like spin": {"all_electron_a_in_HSE06_MHz": 1440, "VASP's_error_percent": {"HSE06": 0, "r²SCAN": 1, "PBEsol": 0}}}}, "²⁹Si": {"I": "1/2", "γ/2π_MHz/T": -8.465, "natural_abundance_percent": 4.6832, "tests_on_radicals": {"with s-like spin": {"all_electron_a_in_HSE06_MHz": -416, "VASP's_error_percent": {"HSE06": 1, "r²SCAN": -5, "PBEsol": 2}}, "with pure p spin": {"all_electron_a_in_HSE06_MHz": -145, "VASP's_error_percent": {"HSE06": 3, "r²SCAN": -15, "PBEsol": 8}}, "VASP's_error_in_b_in_HSE06_percent": -1}}, "¹⁷O": {"I": "5/2", "γ/2π_MHz/T": -5.774, "Q_barn": -0.0256, "natural_abundance_percent": 0.038, "tests_on_radicals": {"with s-like spin": {"all_electron_a_in_HSE06_MHz": -275, "VASP's_error_percent": {"HSE06": 3, "r²SCAN": 15, "PBEsol": 6}}, "with pure p spin": {"all_electron_a_in_HSE06_MHz": -58.8, "VASP's_error_percent": {"HSE06": 5, "r²SCAN": 69, "PBEsol": 19}}, "VASP's_error_in_b_in_HSE06_percent": 2}}, "¹⁷⁷Hf": {"I": "7/2", "γ/2π_MHz/T": 1.728, "Q_barn": 3.37, "natural_abundance_percent": 18.6, "tests_on_radicals": {"with pure d spin": "none", "with s-like spin": {"all_electron_a_in_HSE06_MHz": 511, "VASP's_error_percent": {"HSE06": 10, "r²SCAN": 10, "PBEsol": 12}}, "VASP's_error_in_b_in_HSE06_percent": -7}}}, "about_the_shells": "No symmetry was imposed on the runs. The approximate point group has those of the crystal's operations that keep the nearby atoms within 0.07 Å (0.2 Å in a flexible network, if its bonds match), and the main spins and their couplings within 15%, in HSE06 or on a mesh if one was run. Spins and tensors are averaged over it, since the supercell and its k-point often have less symmetry than the defect. Where they split like nuclei by more than that, the group found is too low. A shell is the nuclei of one element that lie about as far from the defect's middle and whose principal values match within about 5% of the largest, by symmetry or by chance. Its values are their mean, and its place, neighbours and axis are those of one of them. Only the defect's own atoms, those with the most spin and the most strongly coupled are given, and none that lies nearly as close to the defect's image in the next cell. The values are for one frozen structure, whose spin can be gathered on fewer atoms than ESR finds. A real centre that hops or tunnels between like distortions shows their average, and one on another of the host's sites may differ.", "approximate_point_group": "C1", "shells": [{"nucleus": "¹H", "count": 1, "role": "the defect's own", "place_Å": "-0.95 0.39 0.75", "from_the_nearest_atom_with_the_most_spin_Å": 2.79, "neighbours": "1 O at 0.98 Å", "spin_on_each_atom": {"HSE06": -0.001, "DD-PBE0": -0.001, "r²SCAN": -0.001, "PBEsol": -0.001}, "isotropic_a_MHz": {"HSE06": 0.08, "DD-PBE0": 0.09, "r²SCAN": 0.05, "PBEsol": 0.04}, "axial_b_MHz": {"HSE06": 2.7, "DD-PBE0": 2.75, "r²SCAN": 2.39, "PBEsol": 2.03}, "principal_values_in_HSE06_MHz": [5.48, -3.36, -1.87], "axis_of_b_in_HSE06": "-0.58 0.64 -0.51"}, {"nucleus": "²⁹Si", "count": 1, "role": "the defect's own", "place_Å": "0.95 -0.39 -0.75", "from_the_nearest_atom_with_the_most_spin_Å": 3.18, "neighbours": "5 O at 1.68 to 1.92 Å and 1 Si at 2.51 Å", "spin_on_each_atom": {"HSE06": -0.002, "DD-PBE0": -0.002, "r²SCAN": -0.002, "PBEsol": -0.001}, "isotropic_a_MHz": {"HSE06": 0.83, "DD-PBE0": 0.78, "r²SCAN": 1.2, "PBEsol": 1.38}, "axial_b_MHz": {"HSE06": -0.38, "DD-PBE0": -0.39, "r²SCAN": -0.32, "PBEsol": -0.25}, "principal_values_in_HSE06_MHz": [1.28, 1.13, 0.07], "axis_of_b_in_HSE06": "-0.12 -0.42 0.90"}, {"nucleus": "¹⁷O", "count": 1, "role": "the one with the most spin in HSE06", "place_Å": "0.34 -1.70 2.08", "neighbours": "1 Si at 1.67 Å and 1 Hf at 2.15 Å", "spin_on_each_atom": {"HSE06": 0.748, "DD-PBE0": 0.765, "r²SCAN": 0.635, "PBEsol": 0.506}, "spin_in_its_sphere_in_HSE06": {"s": 0.011, "p": 0.615}, "isotropic_a_MHz": {"HSE06": -48.7, "DD-PBE0": -49.9, "r²SCAN": -81.0, "PBEsol": -21.9}, "core's_part_of_a_in_HSE06_MHz": 97.8, "axial_b_MHz": {"HSE06": -116, "DD-PBE0": -119, "r²SCAN": -99.9, "PBEsol": -77.4}, "principal_values_in_HSE06_MHz": [-281, 68.1, 67.1], "axis_of_b_in_HSE06": "-0.36 -0.48 0.80", "quadrupole_coupling_eQVzz/h_MHz": {"HSE06": -12.6, "DD-PBE0": -13.0, "r²SCAN": -10.2, "PBEsol": -7.32}, "η_in_HSE06": 0.66}, {"nucleus": "¹⁷O", "count": 1, "place_Å": "-0.67 -3.63 3.31", "from_the_nearest_atom_with_the_most_spin_Å": 2.5, "neighbours": "1 Si at 1.64 Å and 2 Hf at 2.16 to 2.23 Å", "spin_on_each_atom": {"HSE06": 0.12, "DD-PBE0": 0.115, "r²SCAN": 0.14, "PBEsol": 0.148}, "spin_in_its_sphere_in_HSE06": {"s": 0.003, "p": 0.107}, "isotropic_a_MHz": {"HSE06": -20.8, "DD-PBE0": -21.1, "r²SCAN": -25.8, "PBEsol": -13.9}, "core's_part_of_a_in_HSE06_MHz": 17.5, "axial_b_MHz": {"HSE06": -21.0, "DD-PBE0": -20.2, "r²SCAN": -23.6, "PBEsol": -23.6}, "principal_values_in_HSE06_MHz": [-62.8, 0.55, -0.1], "axis_of_b_in_HSE06": "0.28 0.89 -0.37", "quadrupole_coupling_eQVzz/h_MHz": {"HSE06": 2.17, "DD-PBE0": 2.15, "r²SCAN": 2.07, "PBEsol": 1.96}, "η_in_HSE06": 0.79}, {"nucleus": "¹⁷O", "count": 1, "place_Å": "0.39 0.84 1.89", "from_the_nearest_atom_with_the_most_spin_Å": 2.55, "neighbours": "1 Si at 1.58 Å, 1 H at 1.81 Å and 1 Hf at 2.10 Å", "spin_on_each_atom": {"HSE06": 0.067, "DD-PBE0": 0.062, "r²SCAN": 0.092, "PBEsol": 0.105}, "spin_in_its_sphere_in_HSE06": {"s": 0.002, "p": 0.06}, "isotropic_a_MHz": {"HSE06": -9.84, "DD-PBE0": -9.9, "r²SCAN": -14.8, "PBEsol": -8.16}, "core's_part_of_a_in_HSE06_MHz": 9.7, "axial_b_MHz": {"HSE06": -11.7, "DD-PBE0": -11.1, "r²SCAN": -15.5, "PBEsol": -16.7}, "principal_values_in_HSE06_MHz": [-33.3, 1.96, 1.81], "axis_of_b_in_HSE06": "-0.24 0.81 0.53", "quadrupole_coupling_eQVzz/h_MHz": {"HSE06": -3.05, "DD-PBE0": -3.09, "r²SCAN": -2.54, "PBEsol": -2.19}, "η_in_HSE06": 0.61}, {"nucleus": "²⁹Si", "count": 1, "place_Å": "0.45 -0.30 2.98", "from_the_nearest_atom_with_the_most_spin_Å": 1.67, "neighbours": "4 O at 1.58 to 1.67 Å", "spin_on_each_atom": {"HSE06": -0.012, "DD-PBE0": -0.012, "r²SCAN": -0.014, "PBEsol": -0.009}, "spin_in_its_sphere_in_HSE06": {"s": -0.003, "p": -0.009, "d": -0.003}, "isotropic_a_MHz": {"HSE06": 27.1, "DD-PBE0": 27.3, "r²SCAN": 27.4, "PBEsol": 22.2}, "axial_b_MHz": {"HSE06": -0.76, "DD-PBE0": -0.78, "r²SCAN": -0.47, "PBEsol": -0.46}, "principal_values_in_HSE06_MHz": [28.4, 27.3, 25.6], "axis_of_b_in_HSE06": "0.10 0.87 0.48"}, {"nucleus": "¹⁷O", "count": 1, "place_Å": "-0.75 -0.37 4.04", "from_the_nearest_atom_with_the_most_spin_Å": 2.61, "neighbours": "1 Si at 1.61 Å and 2 Hf at 2.11 to 2.26 Å", "spin_on_each_atom": {"HSE06": 0.042, "DD-PBE0": 0.04, "r²SCAN": 0.059, "PBEsol": 0.071}, "spin_in_its_sphere_in_HSE06": {"s": 0.001, "p": 0.038}, "isotropic_a_MHz": {"HSE06": -2.68, "DD-PBE0": -2.74, "r²SCAN": -5.51, "PBEsol": -1.72}, "core's_part_of_a_in_HSE06_MHz": 6.37, "axial_b_MHz": {"HSE06": -7.82, "DD-PBE0": -7.46, "r²SCAN": -10.2, "PBEsol": -11.6}, "principal_values_in_HSE06_MHz": [-18.3, 5.2, 5.08], "axis_of_b_in_HSE06": "-0.15 0.90 0.40", "quadrupole_coupling_eQVzz/h_MHz": {"HSE06": -2.28, "DD-PBE0": -2.32, "r²SCAN": -1.87, "PBEsol": -1.63}, "η_in_HSE06": 0.77}, {"nucleus": "¹⁷⁷Hf", "count": 1, "place_Å": "0.53 -3.75 1.43", "from_the_nearest_atom_with_the_most_spin_Å": 2.15, "neighbours": "8 O at 2.05 to 2.56 Å", "spin_on_each_atom": {"HSE06": -0.012, "DD-PBE0": -0.011, "r²SCAN": -0.011, "PBEsol": -0.009}, "spin_in_its_sphere_in_HSE06": {"p": -0.001, "d": -0.011}, "isotropic_a_MHz": {"HSE06": -16.3, "DD-PBE0": -16.5, "r²SCAN": -15.0, "PBEsol": -11.1}, "axial_b_MHz": {"HSE06": 0.59, "DD-PBE0": 0.6, "r²SCAN": 0.53, "PBEsol": 0.32}, "principal_values_in_HSE06_MHz": [-17.3, -16.4, -15.1], "axis_of_b_in_HSE06": "0.91 -0.04 0.42"}], "agreement_between_methods": {"about": "Each is against HSE06. The overlap is 1 − Σ|s − s′|/Σ(|s| + |s′|) over all atoms, and is 1 where their spins are the same. The counts and the mean are over the shells above that have a principal value of 5 MHz or more in HSE06, and the mean is of the changes' sizes, in the principal value whose axis lies nearest to that of HSE06's largest. DD-PBE0 has nearly HSE06's share of exact exchange in this host, so their agreement is little test.", "DD-PBE0": {"overlap_of_the_atoms'_spins": 0.98, "shells_with_the_same_sign_of_a": "7 of 7", "same_strongest_shell": true, "mean_change_in_the_largest_principal_value_percent": 2}, "r²SCAN": {"overlap_of_the_atoms'_spins": 0.89, "shells_with_the_same_sign_of_a": "7 of 7", "same_strongest_shell": true, "mean_change_in_the_largest_principal_value_percent": 17}, "PBEsol": {"overlap_of_the_atoms'_spins": 0.77, "shells_with_the_same_sign_of_a": "7 of 7", "same_strongest_shell": true, "mean_change_in_the_largest_principal_value_percent": 25}}, "host_crystal": {"space_group": "I4_1/amd", "primitive_cell_Å": ["3.2906 3.2906 2.9854", "-3.2906 -3.2906 2.9854", "3.2906 -3.2906 -2.9854"], "supercell_matrix": [[3, 1, 1], [-1, 0, 2], [-2, -3, -2]], "nearest_image_Å": 13.7}, "run_times": ["a rough start in PBEsol or PBEsol+U, an HSE06 relaxation, and the couplings in HSE06 and then in the three other methods, in VASP (181 atoms): 16,560 s on 16 vCPUs (Intel Xeon)."]}